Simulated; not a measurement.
{"material": "amorphous Zr₇₉Sr₁₃Sc₈ oxide", "family": "amorphous high-κ oxides", "design": {"base": "Zr", "second": "Sc", "second_percent": 8, "third": "Sr", "third_percent": 13, "fourth": null, "fourth_percent": 0, "nitrogen": 0}, "nominal_atomic_percent": {"O": 64.66, "Sc": 2.83, "Sr": 4.59, "Zr": 27.92}, "method": "One cell of this glass, which learned potentials quenched from the melt and DFT then relaxed. One cell's values scatter about the glass's. Springs kept the hot anions from pairing. So fast a quench leaves more disorder than a real glass has, and the composition may really crystallise or unmix. VASP then calculated the cells in r²SCAN+rVV10 at one k-point, without spin. A cell counts as relaxed if no force is over 0.15 eV/Å. A learned potential proposes how the ions follow a strain or a field, and directions in which it slides are pinned. That can leave one cell's modulus a fifth too high. The moduli are Voigt's averages, an upper bound. Neighbours are counted within 1.32 times the cation's usual distance to its three nearest anions, and their means are over the cations. The mean bond length averages each kind of bond's median. The formation energy is from the elements' crystals and molecules, whose runs had their own cutoff and k-meshes, with no correction. The electrons' responses are plain r²SCAN's. The spectrum is of independent electrons on a finer mesh, with the empty bands raised by HSE06's shift. Tauc's line is fitted where α is 30,000 to 200,000 per cm, and no gap is given where it ends well below the cells' lowest transitions. The index is at 633 nm, from ε∞ in a finite field, with that spectrum's dispersion.", "check_against_measurements": {"summary": "Against measurements on dense films and bulk glasses of oxides and oxynitrides, this method's mean error, and its root-mean-square error in a change, were: density 1% low and 5% (45 cases); Young's modulus 18% low and 21% (29 cases); index 1% high and 3% (34 cases); dielectric constant κ 3% low and 37% (76 cases); Tauc gap 13% low and 23% (31 cases, and 1 with no value). Over amorphous materials of all sorts, they were 1% high and 2% for 50 bond lengths, and 1% high and 13% for 53 coordination numbers. No formation energy or thermal conductivity was compared.", "properties": {"density": {"bar": "met", "least_change_taken_as_resolved": "12%"}, "Young's modulus": {"bar": "missed, with an error in a change of 21% (23% among films), against a bar of 11% and 64% for predicting no change", "least_change_taken_as_resolved": "26%"}, "refractive index": {"bar": "missed, with an error in a change of 4.1% among films, against a bar of 3.5% and 19% for predicting no change", "least_change_taken_as_resolved": "7%"}, "dielectric constant κ": {"bar": "missed, with an error in a change of 37% (45% among films), against a bar of 15% and 90% for predicting no change", "least_change_taken_as_resolved": "57%"}, "Tauc gap": {"bar": "missed, with an error in a change of 23%, against a bar of 9% and 39% for predicting no change", "least_change_taken_as_resolved": "26%"}, "mean bond length": {"bar": "missed, with an error in a change of 2.7% among films, against a bar of 2% and 22% for predicting no change", "least_change_taken_as_resolved": "4%"}, "mean coordination number": {"bar": "missed, with an error in a change of 13% (15% among films), against a bar of 10% and 69% for predicting no change", "least_change_taken_as_resolved": "17%"}}}, "known_limit": "In the comparison with measurements, five of nine films with much La or Zr had a calculated κ of 1.6 to 1.8 times the measured one, though two of LaLuO₃ had a third too little. So a rise in κ that comes from adding either may not be real.", "atoms_in_the_cell": {"O": 66, "Sc": 4, "Sr": 4, "Zr": 28}, "density_g_per_cm3": 5.21, "youngs_modulus_gpa": 128.518, "mean_coordination": 6.611, "mean_bond_length_angstrom": 2.19, "formation_energy_ev_per_atom": -3.654, "static_dielectric_constant": 19.89, "refractive_index": 2.126, "tauc_gap_ev": 5.162, "bulk_modulus_gpa": 123.173, "shear_modulus_gpa": 48.457, "electronic_dielectric_constant": 4.37, "hse06_gap_between_levels_at_gamma_ev": 5.075, "failures": [], "structure_from_the_learned_potential": {"cubic_cell_side_angstrom": 10.976, "positions_angstrom": {"O": [[6.386, 1.317, 10.287], [0.02, 2.878, 0.618], [0.834, 0.828, 8.734], [4.071, 7.087, 3.802], [6.136, 1.564, 7.545], [9.645, 8.29, 7.547], [0.553, 9.021, 9.079], [9.728, 4.248, 4.395], [7.632, 8.33, 0.975], [10.581, 5.285, 1.655], [2.838, 9.146, 0.422], [7.133, 6.92, 3.662], [2.65, 5.49, 0.885], [7.718, 4.41, 6.863], [6.085, 4.855, 4.876], [3.168, 10.135, 2.74], [3.13, 10.853, 7.871], [10.846, 3.859, 9.107], [5.403, 9.999, 1.011], [10.206, 8.611, 2.152], [2.594, 0.802, 5.102], [9.507, 0.251, 9.568], [10.919, 2.518, 6.585], [5.425, 10.33, 8.949], [7.7, 4.502, 2.956], [5.686, 3.971, 1.181], [1.044, 7.426, 0.885], [2.251, 3.35, 5.787], [7.261, 2.356, 4.689], [4.384, 6.99, 6.591], [7.162, 5.176, 9.395], [1.836, 5.609, 6.917], [6.039, 9.266, 6.251], [4.827, 4.321, 7.357], [3.08, 2.453, 8.048], [0.807, 10.899, 0.531], [1.295, 5.689, 4.295], [8.305, 10.131, 4.095], [1.557, 8.207, 3.627], [10.154, 5.514, 6.9], [0.426, 10.795, 6.246], [4.964, 7.422, 0.531], [1.196, 8.098, 6.288], [9.583, 1.692, 2.498], [4.751, 2.491, 4.949], [4.218, 5.885, 9.325], [7.193, 6.898, 6.408], [8.562, 2.628, 9.049], [3.148, 8.482, 9.005], [2.659, 2.051, 1.817], [5.898, 9.028, 3.463], [3.4, 0.712, 10.518], [1.617, 6.196, 9.37], [8.399, 3.834, 0.526], [2.168, 3.761, 10.205], [4.671, 3.228, 9.965], [8.472, 10.7, 7.113], [3.914, 4.039, 2.963], [7.839, 9.409, 9.398], [3.464, 9.093, 5.568], [9.503, 7.003, 4.068], [5.295, 1.532, 2.55], [10.002, 6.188, 9.614], [0.649, 10.757, 3.298], [5.934, 7.867, 8.635], [0.842, 2.763, 3.639]], "Sc": [[7.582, 0.563, 8.837], [4.456, 8.498, 2.28], [6.757, 3.24, 10.481], [7.636, 8.714, 7.432]], "Sr": [[7.024, 5.96, 1.079], [6.026, 0.161, 4.616], [9.728, 8.465, 10.692], [9.458, 1.146, 4.916]], "Zr": [[5.908, 3.441, 3.274], [0.148, 6.752, 2.958], [9.009, 4.635, 8.504], [2.917, 2.653, 4.024], [8.289, 8.584, 3.022], [8.112, 5.477, 4.891], [2.616, 6.944, 5.344], [1.742, 1.542, 6.856], [6.199, 8.961, 10.474], [9.402, 3.654, 2.217], [5.687, 7.598, 4.945], [2.139, 10.243, 9.66], [1.269, 9.321, 1.801], [3.048, 7.152, 10.643], [0.399, 4.267, 5.622], [3.022, 4.503, 8.446], [0.601, 5.035, 10.761], [0.58, 1.44, 2.098], [4.1, 0.433, 1.447], [4.374, 9.121, 7.518], [10.302, 10.233, 7.869], [3.627, 3.756, 0.806], [6.168, 3.132, 6.261], [10.467, 2.002, 9.822], [4.601, 1.368, 8.986], [0.35, 7.006, 7.837], [1.73, 9.92, 4.911], [5.884, 5.937, 7.936]]}}, "structure_relaxed_by_dft": {"cubic_cell_side_angstrom": 10.969, "positions_angstrom": {"O": [[6.388, 1.317, 10.278], [0.022, 2.875, 0.625], [0.849, 0.815, 8.724], [4.066, 7.079, 3.802], [6.136, 1.569, 7.542], [9.641, 8.284, 7.526], [0.559, 8.997, 9.061], [9.714, 4.235, 4.397], [7.624, 8.332, 0.978], [10.56, 5.28, 1.657], [2.829, 9.12, 0.438], [7.119, 6.915, 3.655], [2.625, 5.482, 0.876], [7.689, 4.423, 6.874], [6.072, 4.859, 4.878], [3.171, 10.115, 2.749], [3.134, 10.845, 7.858], [10.844, 3.87, 9.109], [5.384, 9.989, 1.003], [10.196, 8.61, 2.154], [2.612, 0.803, 5.089], [9.518, 0.251, 9.545], [10.915, 2.514, 6.602], [5.425, 10.319, 8.942], [7.685, 4.508, 2.955], [5.68, 3.969, 1.177], [1.02, 7.409, 0.883], [2.252, 3.342, 5.788], [7.261, 2.357, 4.69], [4.385, 6.984, 6.59], [7.149, 5.17, 9.4], [1.835, 5.603, 6.908], [6.041, 9.269, 6.254], [4.819, 4.32, 7.354], [3.081, 2.447, 8.048], [0.804, 10.888, 0.521], [1.29, 5.679, 4.288], [8.29, 10.133, 4.106], [1.563, 8.195, 3.619], [10.144, 5.509, 6.9], [0.443, 10.784, 6.233], [4.959, 7.414, 0.531], [1.204, 8.098, 6.275], [9.566, 1.684, 2.494], [4.742, 2.502, 4.949], [4.219, 5.878, 9.322], [7.19, 6.901, 6.401], [8.564, 2.625, 9.04], [3.153, 8.484, 9.008], [2.646, 2.039, 1.819], [5.895, 9.027, 3.46], [3.405, 0.696, 10.51], [1.62, 6.193, 9.359], [8.39, 3.832, 0.523], [2.162, 3.743, 10.194], [4.664, 3.225, 9.955], [8.475, 10.696, 7.101], [3.898, 4.041, 2.948], [7.84, 9.416, 9.392], [3.485, 9.08, 5.554], [9.491, 7.003, 4.064], [5.279, 1.536, 2.559], [9.992, 6.188, 9.62], [0.656, 10.747, 3.29], [5.946, 7.862, 8.627], [0.83, 2.76, 3.644]], "Sc": [[7.597, 0.579, 8.833], [4.453, 8.482, 2.282], [6.743, 3.248, 10.476], [7.638, 8.717, 7.428]], "Sr": [[7.027, 5.961, 1.064], [6.016, 0.162, 4.623], [9.718, 8.473, 10.685], [9.453, 1.138, 4.911]], "Zr": [[5.901, 3.45, 3.271], [0.148, 6.748, 2.949], [9.004, 4.636, 8.509], [2.917, 2.653, 4.022], [8.268, 8.582, 3.026], [8.106, 5.48, 4.889], [2.615, 6.929, 5.335], [1.757, 1.531, 6.85], [6.194, 8.956, 10.464], [9.389, 3.653, 2.223], [5.681, 7.598, 4.95], [2.135, 10.238, 9.662], [1.251, 9.313, 1.8], [3.049, 7.144, 10.631], [0.394, 4.253, 5.621], [3.015, 4.499, 8.439], [0.597, 5.05, 10.765], [0.568, 1.441, 2.095], [4.093, 0.428, 1.455], [4.373, 9.114, 7.513], [10.307, 10.225, 7.853], [3.615, 3.745, 0.797], [6.163, 3.133, 6.26], [10.484, 2.01, 9.806], [4.601, 1.36, 8.973], [0.354, 7.01, 7.825], [1.756, 9.911, 4.897], [5.886, 5.931, 7.927]]}}, "run_times": ["melt and quench on the learned potential PET-MAD-S 1.6 (with VASP's single points, to correct its pressure), 6 runs (99 to 102 atoms): 7,172 to 13,243 s each on 4 vCPUs (AMD EPYC).", "r²SCAN+rVV10 relaxation in VASP, 6 runs (99 to 102 atoms): 443 to 1,655 s each on 16 vCPUs (AMD EPYC, Intel Xeon).", "r²SCAN response to a field in VASP, 4 runs (99 to 102 atoms): 2,464 to 3,485 s each on 16 vCPUs (AMD EPYC).", "r²SCAN+rVV10 force constants in VASP, 4 runs (99 to 102 atoms): 603 to 1,077 s each on 16 vCPUs (AMD EPYC, Intel Xeon).", "r²SCAN+rVV10 elastic constants in VASP, 6 runs (99 to 102 atoms): 804 to 2,061 s each on 16 vCPUs (AMD EPYC, Intel Xeon).", "HSE06 levels in VASP, 4 runs (99 to 102 atoms): 260 to 589 s each on 16 vCPUs (AMD EPYC, Intel Xeon).", "r²SCAN optical spectrum in VASP, 4 runs (99 to 102 atoms): 1,058 to 1,668 s each on 16 vCPUs (AMD EPYC)."]}